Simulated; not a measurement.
{"formula": "La3RhAuO", "space_group": "P2_1/m", "property": "electric field gradients and quadrupole couplings", "method": {"name": "r²SCAN", "program": "dft", "known_error": "These runs use's own PAW data, which differ from the ground state's."}, "notes": ["The gradients are for atoms at rest. Vzz is the tensor's principal value of largest size. A coupling is the size of eQVzz/h, for the isotope's tabulated quadrupole moment Q (Stone, IAEA, INDC(NDS)-0833, 2021). A site's number counts its element's sites in the structure's order.", "Spin–orbit coupling is left out, which can move the gradients at and beside Au. In our tests it moved some heavy elements' by next to nothing, and Bi's in Bi₂Se₃ by over half."], "caution": "Some of these results are doubtful; see the notes after them.", "values": {"sites": {"La1": {"Vzz_1e21_V_per_m2": 5.22, "asymmetry": 0.45, "isotope": "139La", "quadrupole_coupling_size_MHz": 26.0, "highest_NQR_line_MHz": 5.45}, "La2": {"Vzz_1e21_V_per_m2": 12.8, "asymmetry": 0.62, "isotope": "139La", "quadrupole_coupling_size_MHz": 63.5, "highest_NQR_line_MHz": 13.1}, "La3": {"Vzz_1e21_V_per_m2": -13.5, "asymmetry": 0.09, "isotope": "139La", "quadrupole_coupling_size_MHz": 67.0, "highest_NQR_line_MHz": 14.4}, "Rh": {"Vzz_1e21_V_per_m2": 3.5, "asymmetry": 0.64}, "Au": {"Vzz_1e21_V_per_m2": 12.5, "asymmetry": 0.36, "Vzz_axis": "at 45° to its shortest bond (to La)", "isotope": "197Au", "quadrupole_coupling_size_MHz": 165, "highest_NQR_line_MHz": 84.1}, "O": {"Vzz_1e21_V_per_m2": 0.35, "asymmetry": 0.96, "isotope": "17O", "quadrupole_coupling_size_MHz": 0.216, "highest_NQR_line_MHz": 0.057}}}, "structure": {"cell": {"a": 8.66, "b": 4.16, "c": 9.182, "beta": 101.16}, "sites": [["La", "2e", 0.0691, 0.25, 0.3324], ["La", "2e", 0.3152, 0.25, 0.9758], ["La", "2e", 0.6217, 0.25, 0.3564], ["Rh", "2e", 0.1554, 0.25, 0.6474], ["Au", "2e", 0.6746, 0.25, 0.725], ["O", "2e", 0.5854, 0.25, 0.0918]], "relaxed_in": "r²SCAN", "starting_structure": "a calculated one from the Alexandria database"}, "ground_state": {"method": "r²SCAN", "program": "dft", "energy_above_hull_meV_per_atom": 48, "magnetic_order": "none"}, "notes_on_the_results": {"notes": ["By Löwdin's projections in the DFT code, Au's d orbitals hold 9.66 electrons, and dxy + dx²−y² − (dxz + dyz)/2 − dz² is 0.00, with z along the axis of Vzz. These counts move charge from anions to cations, so they compare only between sites with like neighbours, and to about 0.03 electron. A positive imbalance makes Vzz more positive, but uneven p orbitals, which aren't counted, often outweigh it.", "The gradient at Au is less sure than the known error says. Those of linear gold(I) were 11 to 38% too small, and those of square-planar gold(III) up to 1.9 mm/s off, most of all where the measured one is near zero.", "At La1, La2, La3, Rh and O, a coarser mesh of k-points may change the gradient by up to a quarter, or by 0.04 × 10²¹ V/m² where it is small.", "Where the asymmetry is near 1, Vzz's sign and axis say little."]}, "run_times": {"this_property": ["r²SCAN single point with electric field gradients (12 atoms, 616 k-points): 3.0 min on 4 vCPUs (Intel Xeon).", "r²SCAN single point with electric field gradients on a coarser k-mesh as a check (12 atoms, 300 k-points): 2.1 min on 4 vCPUs (Intel Xeon).", "r²SCAN single point (12 atoms, 300 k-points): 26 s on 16 vCPUs (AMD EPYC).", "Together these used 27 vCPU-minutes."]}}